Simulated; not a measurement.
{"formula": "CuGaF6", "space_group": "R-3", "property": "lattice thermal conductivity", "of": {"temperature_K": 600}, "method": {"name": "the phonons' Boltzmann equation with three-phonon, four-phonon and isotope scattering but none by spins, and wave-like tunnelling between branches, on forces from r²SCAN", "program": "The DFT code, phono3py 4.13 and FourPhonon 1.3, with our own scripts for the force constants", "known_error": "In our test of r²SCAN near 300 K on 44 crystals that are bonded in three dimensions, it lay typically 13% above single crystals' measured values and 50% above polycrystals', and one in ten was off by a factor of 2. None of those was a metal or a magnet, or held hydrogen."}, "notes": ["The crystal is taken as perfectly ordered, and any mixing of its elements on one kind of site, as in a solid solution, would usually lower the conductivity, and greatly if their masses differ widely.", "The conductivity is a mean over directions, for the perfect lattice as it is at 0 K, whether or not that survives to this temperature.", "The force constants were fitted to the forces in 84 randomly displaced supercells, with Born charges found by perturbation theory with PBEsol+U, on the crystal as relaxed in that, with a U of 7 eV on Cu.", "The forces are those of the antiferromagnetic state that was calculated, at 0 K. Heat that the spins carry is left out, and so is their scattering of phonons. That scattering would lower the lattice's part, above all where the spins are disordered. In our test at 300 K, MnF₂, MnO and MnTe, and NiO and Fe₂O₃ with a U, came out at 0.7 to 1.4 times their measured conductivities, but Cr₂O₃ at 3.4 times.", "The strongest bonds set the cubic forces' share, which says little of a loosely held atom.", "The carriers' medians are weighted by the heat that each mode carries, and that of the free path needn't be the product of the other two. These medians follow whichever modes still carry the heat, so more scattering can raise them.", "Branches are counted from the lowest at each wavevector.", "The phonons' mesh has 1,089 wavevectors, and a listed mode's share of the heat is that of all its equivalent wavevectors together. The modes nearest Γ also stand for the longer waves that the mesh misses, so their shares, and those of the lowest frequencies, depend on the mesh.", "Tunnelling between branches is in the conductivity, and is left out of the shares of the heat and of the medians.", "The heat capacity and the diffusivity too are the vibrations' alone.", "Wavevectors q are in the reciprocal axes of the conventional cell.", "The remaining notes are on the crystal's structure and ground state.", "r²SCAN can choose the wrong magnetic order, or give one to a crystal that really has none."], "caution": "The crystal's structure or ground state is in some doubt; see the notes after the results.", "values": {"conductivity_W_per_m_K": 6.4, "conductivity_by_axis_W_per_m_K": {"a": 5.6, "b": 5.6, "c": 8.1}, "isotopically_pure_conductivity_W_per_m_K": 6.4, "conductivity_in_100_nm_grains_W_per_m_K": 5.2, "conductivity_by_axis_within_one_100_nm_grain_W_per_m_K": {"a": 4.5, "b": 4.5, "c": 6.4}, "frequency_below_which_heat_is_carried_in_100_nm_grains_cm-1": {"50%": 92, "90%": 218}, "percent_of_heat_by_the_lowest_three_branches_in_100_nm_grains": 83, "lattice_thermal_diffusivity_mm2_per_s": 1.8, "isochoric_heat_capacity_MJ_per_m3_K": 3.52, "heat_carriers": {"median_free_path_nm": 14, "median_speed_km_per_s": 3.4, "median_lifetime_ps": 3.8, "percent_of_heat_capacity_that_carries_half_the_heat": 1.8}, "frequency_below_which_heat_is_carried_cm-1": {"50%": 81, "90%": 191}, "percent_of_heat_by_frequency_cm-1": {"0 to 50": 30, "50 to 100": 35, "100 to 150": 22, "150 to 200": 4, "200 to 250": 3, "250 to 300": 2, "over 300": 5}, "percent_of_heat_by_branch": {"1": 37, "2": 32, "3": 18, "4": 1, "5": 1, "6": 1, "7 to 24": 11}, "modes_that_carry_the_most_heat": [{"branch": 2, "at": "q = (1/11, 0, 0)", "equivalent_wavevectors": 6, "frequency_cm-1": 25, "speed_km_per_s": 4.7, "lifetime_ps": 31, "percent_of_heat": 4.9}, {"branch": 1, "at": "q = (1/11, 0, 0)", "equivalent_wavevectors": 6, "frequency_cm-1": 24, "speed_km_per_s": 4.8, "lifetime_ps": 28, "percent_of_heat": 4.5}, {"branch": 3, "at": "q = (1/11, 0, 0)", "equivalent_wavevectors": 6, "frequency_cm-1": 37, "speed_km_per_s": 5.9, "lifetime_ps": 11, "percent_of_heat": 2.7}, {"branch": 2, "at": "q = (0, 1/11, 1/3)", "equivalent_wavevectors": 6, "frequency_cm-1": 34, "speed_km_per_s": 3.9, "lifetime_ps": 24, "percent_of_heat": 2.7}, {"branch": 1, "at": "q = (1/11, 0, 1/3)", "equivalent_wavevectors": 6, "frequency_cm-1": 28, "speed_km_per_s": 2.6, "lifetime_ps": 36, "percent_of_heat": 1.7}, {"branch": 3, "at": "q = (0, 0, 1/3)", "equivalent_wavevectors": 2, "frequency_cm-1": 48, "speed_km_per_s": 5.5, "lifetime_ps": 17, "percent_of_heat": 1.7}, {"branch": 1, "at": "q = (0, 1/11, 1/3)", "equivalent_wavevectors": 6, "frequency_cm-1": 31, "speed_km_per_s": 3.0, "lifetime_ps": 22, "percent_of_heat": 1.4}, {"branch": 3, "at": "q = (1/11, 0, 1/3)", "equivalent_wavevectors": 6, "frequency_cm-1": 60, "speed_km_per_s": 5.3, "lifetime_ps": 6.0, "percent_of_heat": 1.2}], "heat_capacity_weighted_anharmonic_linewidth_percent_of_frequency": 3.9, "cubic_forces_at_classical_thermal_displacements_percent_of_harmonic": 27, "four_phonon_percent_of_heat_carrying_phonons_scattering": 11, "tunnelling_percent_of_conductivity": 9}, "structure": {"cell": {"a": 4.853, "c": 13.079}, "sites": [["Cu", "3a", 0, 0, 0], ["Ga", "3b", 0, 0, 0.5], ["F", "18f", 0.0009, 0.3669, 0.7501]], "relaxed_in": "r²SCAN", "starting_structure": "a calculated one, made by putting other elements into a structure from the Materials Project or the Crystallography Open Database and relaxing it with the learned potential PET-OMat"}, "ground_state": {"method": "r²SCAN", "program": "dft", "energy_above_hull_meV_per_atom": 21, "magnetic_order": "antiferromagnetic"}, "notes_on_the_results": {"notes": ["The conductivity would be 12% higher without four-phonon scattering, and 1% lower in the relaxation-time approximation.", "Our own correction for the longest sound waves, which phono3py's mesh samples poorly, gives 9% of the conductivity.", "The grains' walls are taken to scatter every phonon. The conductivity in grains includes 0.56 W/(m K) of tunnelling, which was calculated again with the walls' scattering added to the modes' widths. The values by axis within one grain include tunnelling.", "Tunnelling isn't calculated again for the mean values without four-phonon scattering and with one isotope of each element, but is held at 0.56 W/(m K).", "By the fitted force constants, the lowest optical mode at Γ is 160 cm⁻¹, with 100% of its kinetic energy on F; and the lowest mode of the waves that double the cell, at q = (0, 1/2, 1), is 89 cm⁻¹, with 36% of its kinetic energy on F, 34% on Ga and 29% on Cu. A mode can be low because its atoms are heavy, so these shares needn't show which atom is held most loosely.", "A separate calculation of its harmonic spectrum, by frozen waves, found no imaginary mode at its own wavevectors.", "The remaining notes are on the crystal's structure and ground state.", "Without a U, the gap in r²SCAN of a compound with moments on an open d shell can be several times too narrow."]}, "run_times": {"this_property": ["Drawing of randomly displaced supercells: 2 s on 4 vCPUs (AMD EPYC).", "r²SCAN single point, 88 runs (spin-polarised): from 10 s (48 atoms, 6 k-points) to 45 s (80 atoms, 2×2×2 k-mesh) on 16 vCPUs, summing to 27 min.", "PBEsol+U single point (16 atoms, 50 k-points, spin-polarised): 8 s on 4 vCPUs (AMD EPYC).", "PBEsol+U single point (16 atoms, 256 k-points, spin-polarised): 10 s on 16 vCPUs (AMD EPYC).", "PBEsol+U relaxation (16 atoms, 50 k-points, spin-polarised, 7 steps): 11 s on 4 vCPUs (AMD EPYC).", "PBEsol+U single point with band energies, 3 runs (16 atoms, 256 k-points, spin-polarised): from 11 s (bands at 38 k-points) to 13 s (bands at 57 k-points) on 16 vCPUs (AMD EPYC), summing to 37 s.", "PBEsol+U DFPT permittivity and Born charges with their ground state (16 atoms, 98 k-points, further k-points of its own for the field's response, spin-polarised): 20 s on 16 vCPUs (AMD EPYC).", "phono3py and FourPhonon, phonon Boltzmann transport with three-phonon scattering and randomly sampled four-phonon processes, after a fit of force constants to given forces (8 atoms, 1,089 three-phonon q-points): 2.9 min on 16 vCPUs (AMD EPYC).", "Together these used 8.3 vCPU-hours."]}}